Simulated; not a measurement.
{"formula": "C18H28Br2", "space_group": "P-1", "property": "orbital make-up of the electronic states", "method": {"name": "r²SCAN+rVV10, with Löwdin's projections of the states", "program": "our DFT code", "known_error": "In our tests on 61 crystals, our DFT code and VASP agreed within 0.05 eV on a centre and 1 point on a share nine times in ten, but another choice of orbitals often changes a share by 10 to 60% of itself, and typically moves a centre by 0.1 eV, or by 0.3 for an early metal's d and 0.7 for a metal's p."}, "notes": ["Our DFT code projects the states on free atoms' orbitals, made orthogonal by Löwdin's method, and our own script averages over energy, so counts and shares are approximate.", "A shell's centre is the mean energy of the middle 80% of its filled states, over all its element's atoms, and its marks are the means around their 10% and 90% points. Its count includes its share of the bonds, so a formally empty shell has one too.", "Energies are from the valence-band top, and states are counted down to −12 eV, or −17 for C 2p and Br 4p. A shell may have gaps between its marks, so its centre is a mean and needn't be a level. Weight in a distant band can pull a mark far out, and the centre too.", "The shares of the highest filled and the lowest empty state are means over any states that are degenerate with them. Those within 0.3 eV can differ, since a flatter band nearby can outweigh that state.", "The rest of the states lies in shells that aren't named, such as most elements' outer s, or in no orbital, as between the atoms.", "These states are calculated without spin–orbit coupling, which would split Br 4p.", "The remaining notes are on the crystal's structure and ground state.", "In a crystal of molecules, the gap in r²SCAN+rVV10 was typically 35 to 45% narrower than by G₀W₀ in our tests."], "structure": {"cell": {"a": 6.643, "b": 7.604, "c": 9.659, "alpha": 108.95, "beta": 99.37, "gamma": 108.21}, "sites": [["C", "2i", 0.0329, 0.0358, 0.3043], ["C", "2i", 0.0439, 0.5096, 0.8697], ["C", "2i", 0.1427, 0.0593, 0.8501], ["C", "2i", 0.1708, 0.5978, 0.1358], ["C", "2i", 0.2215, 0.6105, 0.0038], ["C", "2i", 0.2642, 0.1543, 0.3035], ["C", "2i", 0.3714, 0.1685, 0.84], ["C", "2i", 0.4345, 0.2324, 0.4582], ["C", "2i", 0.4526, 0.7248, 0.0053], ["H", "2i", 0.017, 0.8647, 0.6103], ["H", "2i", 0.0387, 0.9164, 0.3431], ["H", "2i", 0.0984, 0.1657, 0.9345], ["H", "2i", 0.1462, 0.9425, 0.8926], ["H", "2i", 0.2633, 0.2808, 0.2725], ["H", "2i", 0.3, 0.6729, 0.2443], ["H", "2i", 0.31, 0.0569, 0.2136], ["H", "2i", 0.3617, 0.2777, 0.7904], ["H", "2i", 0.3997, 0.3412, 0.5469], ["H", "2i", 0.4167, 0.0592, 0.759], ["H", "2i", 0.3966, 0.6938, 0.5433], ["H", "2i", 0.4287, 0.1077, 0.4927], ["H", "2i", 0.4464, 0.8344, 0.9554], ["H", "2i", 0.5039, 0.6203, 0.9249], ["Br", "2i", 0.0951, 0.5159, 0.6829]], "relaxed_in": "r²SCAN+rVV10", "starting_structure": "a measured one from the Crystallography Open Database"}, "values": {"filled_shells": {"C 2p": {"electrons_per_atom": 3.2, "centre_eV": null, "lower_mark_eV": null, "upper_mark_eV": -1.5}, "H 1s": {"electrons_per_atom": 0.7, "centre_eV": -4.35, "lower_mark_eV": -9.3, "upper_mark_eV": -1.7}, "Br 4p": {"electrons_per_atom": 5.1, "centre_eV": -2.23, "lower_mark_eV": -5.5, "upper_mark_eV": -0.8}}, "shares_within_0.3_eV_of_the_valence_band_top_percent": {"C 2p": 58, "Br 4p": 37, "H 1s": 4, "the rest": 1}, "shares_within_0.3_eV_of_the_conduction_band_bottom_percent": {"C 2p": 85, "Br 4p": 4, "H 1s": 3, "the rest": 8}, "shares_of_the_highest_filled_state_percent": {"C 2p": 60, "Br 4p": 34, "H 1s": 6, "the rest": 1}, "shares_of_the_lowest_empty_state_percent": {"C 2p": 86, "H 1s": 3, "Br 4p": 2, "the rest": 9}}, "ground_state": {"method": "r²SCAN+rVV10", "program": "our DFT code", "energy_above_hull_meV_per_atom": 65, "magnetic_order": "none"}, "notes_on_the_results": {"notes": ["Part of C 2p lies far down, among the s bands, which pull its lower mark down to −10.3 eV, and can pull its centre too, which comes out at −4.46 eV, so neither is given as a value.", "The remaining notes are on the crystal's structure and ground state.", "Its volume ends 5% smaller than in the measured structure from which it began. The calculation leaves out thermal and zero-point expansion."]}, "run_times": {"this_property": ["Our DFT code, r²SCAN+rVV10 single point with density of states (48 atoms, 48 k-points, 567-point k-mesh for the density of states): 2.4 min on 16 vCPUs (Intel Xeon)."]}}